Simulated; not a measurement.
{"formula": "NiPd8Au2", "space_group": "P-1", "property": "electric field gradients and quadrupole couplings", "method": {"name": "r²SCAN", "program": "our DFT code", "known_error": "These runs use our DFT code's usual PAW data, as the ground state did."}, "notes": ["The gradients are for atoms at rest. Vzz is the tensor's principal value of largest size. A coupling is the size of eQVzz/h, for the isotope's tabulated quadrupole moment Q (Stone, IAEA, INDC(NDS)-0833, 2021). A site's number counts its element's sites in the structure's order.", "Spin–orbit coupling is left out, which can move the gradients at and beside Au. In our tests it moved some heavy elements' by next to nothing, and Bi's in Bi₂Se₃ by over half.", "The gradients are those of the magnetic state, whose order, uneven filling of the orbitals or slight distortion can give a site a gradient or an asymmetry that the structure's symmetry forbids. Where it makes a site's atoms differ, the largest is given. An NQR line leaves out the hyperfine field of that order, which would split it.", "The remaining notes are on the crystal's structure and ground state.", "r²SCAN can give a metal moments that are too large, or that the real one lacks, and can choose the wrong order."], "caution": "Some of these results are doubtful; see the notes after them.", "structure": {"cell": {"a": 4.824, "b": 4.809, "c": 7.313, "alpha": 83.86, "beta": 90.04, "gamma": 80.63}, "sites": [["Ni", "1a", 0, 0, 0], ["Pd", "2i", 0.0912, 0.4507, 0.176], ["Pd", "2i", 0.1794, 0.9073, 0.3546], ["Pd", "2i", 0.2696, 0.3656, 0.5434], ["Pd", "2i", 0.4536, 0.2684, 0.9105], ["Au", "2i", 0.3591, 0.8188, 0.7284]], "relaxed_in": "r²SCAN", "starting_structure": "a calculated one from the Alexandria database"}, "values": {"sites": {"Ni": {"Vzz_1e21_V_per_m2": 2.05, "asymmetry": 0.41, "isotope": "61Ni", "quadrupole_coupling_size_MHz": 8.04, "highest_NQR_line_MHz": 4.13}, "Pd1": {"Vzz_1e21_V_per_m2": 1.87, "asymmetry": 0.96, "isotope": "105Pd", "quadrupole_coupling_size_MHz": 29.9, "highest_NQR_line_MHz": 7.95}, "Pd2": {"Vzz_1e21_V_per_m2": 1.56, "asymmetry": 0.94, "isotope": "105Pd", "quadrupole_coupling_size_MHz": 24.9, "highest_NQR_line_MHz": 6.64}, "Pd3": {"Vzz_1e21_V_per_m2": 1.27, "asymmetry": 0.94, "isotope": "105Pd", "quadrupole_coupling_size_MHz": 20.3, "highest_NQR_line_MHz": 5.42}, "Pd4": {"Vzz_1e21_V_per_m2": 1.5, "asymmetry": 0.14, "isotope": "105Pd", "quadrupole_coupling_size_MHz": 23.9, "highest_NQR_line_MHz": 7.14}, "Au": {"Vzz_1e21_V_per_m2": -2.48, "asymmetry": 0.94, "Vzz_axis": "at 49° to its shortest bond (to Pd)", "isotope": "197Au", "quadrupole_coupling_size_MHz": 32.8, "highest_NQR_line_MHz": 18.7}}}, "ground_state": {"method": "r²SCAN", "program": "our DFT code", "energy_above_hull_meV_per_atom": 19, "magnetic_order": "ferromagnetic"}, "notes_on_the_results": {"notes": ["By Löwdin's projections in our DFT code, Au's d orbitals hold 9.70 electrons, and dxy + dx²−y² − (dxz + dyz)/2 − dz² is 0.00, with z along the axis of Vzz. These counts move charge from anions to cations, so they compare only between sites with like neighbours, and to about 0.03 electron. A positive imbalance makes Vzz more positive, but uneven p orbitals, which aren't counted, often outweigh it.", "The gradient at Pd1, Pd2, Pd3 and Pd4 is what is left of large parts that cancel. In our repeats of gradients over 0.3 × 10²¹ V/m² that passed our other checks, our DFT code's and VASP's sizes differed by over a quarter at 3 of 36 sites of Pd.", "The gradient at Au is less sure than the known error says. Those of linear gold(I) were 11 to 38% too small, and those of square-planar gold(III) up to 1.9 mm/s off, most of all where the measured one is near zero.", "The gradient at Ni is less sure than the known error says. In our repeats of gradients over 0.3 × 10²¹ V/m² that passed our other checks, our DFT code's and VASP's sizes differed by over a quarter at 17 of 48 sites of Ni, against 4% of the sites of most other elements.", "At Ni, Pd1, Pd2, Pd3 and Pd4, a coarser mesh of k-points may change the gradient by up to a quarter, or by 0.04 × 10²¹ V/m² where it is small.", "Where the asymmetry is near 1, Vzz's sign and axis say little."]}, "run_times": {"this_property": ["Our DFT code, r²SCAN single point with electric field gradients (11 atoms, 1,144 k-points, spin-polarised): 9.7 min on 16 vCPUs (Intel Xeon).", "Our DFT code, r²SCAN single point with electric field gradients on a coarser k-mesh as a check (11 atoms, 540 k-points, spin-polarised): 9.0 min on 16 vCPUs (Intel Xeon).", "Our DFT code, r²SCAN single point (11 atoms, 576 k-points, spin-polarised): 4.0 min on 16 vCPUs (AMD EPYC).", "Together these used 6.0 vCPU-hours."]}}